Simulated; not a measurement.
{"formula": "CuIrF6", "space_group": "P-1", "property": "effective masses", "method": {"name": "r²SCAN without spin–orbit coupling or phonons, as the bare bands' conductivity masses, averaged over each edge's carriers at 300 K", "program": "The DFT code and BoltzTraP2 26.3.1", "known_error": "We have no test on magnets or on bands as narrow as its electrons' and holes', whose masses depend strongly on the functional, and whose real carriers often hop as small polarons."}, "notes": ["A carrier's mass is the harmonic mean over directions.", "The distance to the next band is the least at one k-point, among the states within 0.1 eV of the edge.", "A density-of-states mass is that of one band with both spins which would hold as many carriers.", "Spin–orbit coupling on its heavy atoms can change the masses markedly.", "The moments are held in their order, which a real crystal may have lost at 300 K. Another order, even of nearly the same energy, can halve or double a heavy mass.", "Coordinates of k are in the reciprocal axes of the conventional cell.", "The remaining notes are on the crystal's structure and ground state.", "The ground state's two gaps alone don't show whether spin–orbit coupling has inverted the bands.", "The magnetic orders were compared without spin–orbit coupling, which is strong on Ir, and can change which is lowest.", "r²SCAN can choose the wrong magnetic order, or give one to a crystal that really has none."], "caution": "Some of these results are doubtful; see the notes after them.", "values": {"electron_mass_mₑ": 4.9, "electron_masses_by_direction_mₑ": {"at 17° from the normal to the ac plane": 1.9, "at 40° from the normal to the ab plane": 14, "at 43° from a": 37}, "electron_density_of_states_mass_mₑ": 5.8, "effective_density_of_conduction_states_at_300_K_per_cm3": 3.5e+20, "conduction_bottom_at": "near k = (0.37, 0.48, 0.04)", "distance_to_the_next_conduction_band_of_its_spin_eV": 0.29, "distance_to_the_conduction_bottom_of_the_other_spin_eV": 2.29, "hole_mass_mₑ": 4.5, "hole_masses_by_direction_mₑ": {"at 24° from the normal to the ab plane": 3.0, "at 9° from the normal to the bc plane": 5.2, "at 24° from b": 6.7}, "hole_density_of_states_mass_mₑ": 5.6, "effective_density_of_valence_states_at_300_K_per_cm3": 3.3e+20, "valence_top_at": "near k = (0.34, 0.36, −0.35)", "distance_to_the_next_valence_band_of_its_spin_eV": 0.08, "distance_to_the_valence_top_of_the_other_spin_eV": 0.32}, "structure": {"cell": {"a": 4.848, "b": 4.959, "c": 5.358, "alpha": 62.77, "beta": 88.93, "gamma": 61.37}, "sites": [["Cu", "1a", 0, 0, 0], ["Ir", "1f", 0.5, 0, 0.5], ["F", "2i", 0.1099, 0.1411, 0.2586], ["F", "2i", 0.2461, 0.1533, 0.7529], ["F", "2i", 0.4194, 0.4725, 0.2614]], "relaxed_in": "r²SCAN", "starting_structure": "a calculated one, made by putting other elements into a structure from the Materials Project or the Crystallography Open Database and relaxing it with the learned potential PET-OMat"}, "ground_state": {"method": "r²SCAN", "program": "dft", "energy_above_hull_meV_per_atom": 0, "magnetic_order": "ferromagnetic"}, "notes_on_the_results": {"notes": ["HSE06 puts the conduction bottom at zone-boundary point k = (0.5, 0.5, 0), so the electrons' masses may differ from these.", "HSE06 puts the valence top at zone-boundary point k = (0.5, 0, −0.5), so the holes' masses may differ from these.", "The gap of these bands, 0.29 eV, is well under HSE06's, 2.06, but HSE06 can overstate the gaps of such compounds, so either may be the nearer.", "The remaining notes are on the crystal's structure and ground state.", "The crystal's relaxation began in space group R-3 with 8 atoms in the primitive cell, and didn't keep that symmetry.", "Without a U, the gap in r²SCAN of a compound with moments on an open d shell can be several times too narrow."]}, "run_times": {"this_property": ["r²SCAN single point with band energies, 6 runs (8 atoms, 448 k-points, spin-polarised): from 12 s (bands at 2 k-points) to 19 s (bands at 320 k-points) on 16 vCPUs (AMD EPYC), summing to 98 s.", "BoltzTraP2, band interpolation and Boltzmann transport (8 atoms, 7 bands, 817 irreducible k-points): 31 s on 4 vCPUs (AMD EPYC).", "Together these used 28 vCPU-minutes."]}}